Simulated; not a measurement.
{"fragment": "NH2NH", "formula": "H3N2", "covered_by": "Cl*, 7 in the cell, or 6.9 a nm²", "face": "Ru(0001)", "about": "Part of a network of reactions for the thermal atomic layer deposition of Ru on itself. The slab was cut from the crystal at rev-vdW-DF2's lattice (a = 2.711, c = 4.276 Å), and is 6.4 Å thick, with its lowest 50% of atoms held. In rev-vdW-DF2's tests of this slab with Cl, CO and an adatom, a finer k-mesh than the energies' moved an energy of adsorption by up to 0.01 eV (0.5%), a wider cell (where the site was the same) by 0.01 eV (0.6%), and more held layers by 0.07 eV (3.3%), where the percentages are of those energies' mean size.", "method": "Plane-wave PAW DFT in our DFT code. rev-vdW-DF2 made the structures and vibrations, from starts that learned potentials proposed, and r²SCAN+rVV10, optB88-vdW and RPBE are single points on those structures. optB88-vdW is close kin to rev-vdW-DF2, so their agreement shows little. RPBE has no dispersion, so it binds large fragments too weakly, to the slab and to each other. A star marks what is adsorbed. Energies are electronic, with no zero-point energy unless they say so. PET-MAD ran with D3 dispersion. The slab is Ru64, with its lowest 32 atoms held, in a cell of 1.02 nm² by 22.5 Å, with a dipole correction. Its k-mesh is 2×2 shifted for structures and 3×3 shifted for energies, which are extrapolated from a Gaussian smearing of 0.2 eV. Each energy had a search for lower electronic states. rev-vdW-DF2's also tested for a magnet, and the other methods have spin only where it found one. In a bond or a structure the slab's atoms are marked (s) and the layer's (l), and z is from the slab's highest atom under the layer alone. Atoms count as bonded within 1.22 times the sum of their covalent radii plus 0.1 Å, and hollows of different stacking aren't told apart. Wavenumbers are with the slab held still, so by the reduced mass the stretch of a bond to one of its atoms is too low, by up to about half where that atom is much the lighter. The layer is held still too, so the stretch of a heavy atom's bond to one of its light atoms can be several times too low. The layer's copies are spectators, and whatever the equation names is added to them. Every structure has that same count, which stay whole on the slab but are arranged anew, and its energy is taken against the layer alone, as its own search arranged it, which needn't be the lowest way. What is added can squeeze the spectators into the rest of a small cell, which can cost more than on a wide face at this coverage. Only a metal atom that is added, bare or in a complex, may bond to spectators, and not if one of its ligands is their like. Any other bond to one counts as another species, and so as another step. Whether such a layer would form, or last at a process's temperature, isn't tested here.", "the_layer_alone_in_rev-vdW-DF2": {"copies_by_their_bonds": {"Cl to 2 Ru": 6, "Cl to 3 Ru": 1}}, "known_errors": ["Against 9 binding energies of H, O and small molecules on Ru, Rh and Ir, derived from measurements, the mean absolute error was 0.33 eV (29% of the mean size) in rev-vdW-DF2, 0.49 (43%) in r²SCAN+rVV10, 0.33 (29%) in optB88-vdW and 0.29 (25%) in RPBE. In rev-vdW-DF2, all of them were too strong. RPBE's error is mostly that of NH₃ and two alkanes, which it binds too weakly or not at all. In rev-vdW-DF2, 7 differences between them of over 0.2 eV (0.61 on average) were 25% off, and 100% had the right sign. So rev-vdW-DF2 missed our pass mark (0.2 eV and 25%, with differences under 50% off and 85% right in sign). Trends between faces are barely tested. No measured case had a halogen, a precursor or a large ligand, or was on Mo or a compound.", "That check is of clean faces. Among spectators only two values were checked, water's binding among O on Ru and CO's barrier to burning among O on Rh (with 0.44 of a layer, against the measured 0.5), and the mean absolute error was 0.18 eV (20% of the mean size) in rev-vdW-DF2, 0.33 (37%) in r²SCAN+rVV10, 0.18 (21%) in optB88-vdW and 0.27 (30%) in RPBE. These are too few for a pass.", "A lower arrangement may exist. A fragment that is no step's reactant has seldom had such a start.", "Of 161 random states and tops on covered faces, a search twice as long from another seed found one lower by over 0.1 eV for 29 (18%), by 1.12 eV at most, and only a higher one for 25. It found one for 1 of the 2 that had none.", "In 14 random cases with no spin in the narrower cells, VASP's r²SCAN+rVV10 gave the saddles' heights over their two ends within 0.008 eV of this program's on average (1.0% of their mean size), and 0.04 eV at worst."], "search": "The learned potential PET-MAD relaxed 56 starts, and then 32 changes to the lowest. Another learned potential relaxed the lowest again. DFT relaxed 5 of the proposed structures.", "reaction": "2 NH3(g) → NH2NH* + 1.5 H2(g)", "its_energy_eV": {"covered": {"rev-vdW-DF2": 0.78, "r²SCAN+rVV10": 0.85, "optB88-vdW": 0.74, "RPBE": 1.96, "range": "1.22 eV, 113% of their mean size (0.11 eV without RPBE)", "signs": "agree"}, "clean": {"rev-vdW-DF2": 0.04, "r²SCAN+rVV10": 0.05, "optB88-vdW": 0.08, "RPBE": 1.09}}, "rise_from_the_clean_face_eV": {"rev-vdW-DF2": 0.74, "r²SCAN+rVV10": 0.8, "optB88-vdW": 0.67, "RPBE": 0.87, "range": "0.20 eV, 26% of their mean size (0.13 eV without RPBE)", "signs": "agree"}, "in_rev-vdW-DF2": {"bonded": "N to 2 Ru; N to 1 Ru", "bonded_on_the_clean_face": "N to 2 Ru; N to 1 Ru", "bonds_to_the_slab_Å": {"N1–Ru(s)": [2.08, 2.11], "N3–Ru(s)": [2.16]}, "own_bonds_Å": {"N1–H2": 1.03, "N1–N3": 1.44, "N3–H4": 1.04, "N3–H5": 1.03}, "bader_charge_e": -0.15, "bader_charges_e": {"N1": -0.68, "H2": 0.39, "N3": -0.69, "H4": 0.43, "H5": 0.4}, "work_function_eV": {"the_layer_alone": 5.51, "with_it": 5.24}, "wavenumbers_cm-1": "235 262 388 423 518 708 741 946 1062 1199 1284 1530 3116 3277 3325", "to_the_nearest_spectators_Å": ["H4–Cl(l) 2.19", "H2–Cl(l) 2.61", "N1–Cl(l) 3.11"], "structure_Å": "N1 0.00 0.00 1.67; H2 -0.55 -0.33 2.48; N3 1.16 0.76 2.03; H4 1.86 0.16 2.51; H5 0.94 1.60 2.59; Ru(s) 0.32 -1.15 -0.04; Ru(s) -1.02 1.11 0.19; Ru(s) 1.70 1.14 -0.02; Cl(l) 3.05 -1.67 2.32; Cl(l) -2.13 -2.36 2.09; Cl(l) -1.97 2.37 2.09"}, "run_times": ["a search for a fragment's layers with the learned potential PET-MAD (77 atoms): 969 s on 16 vCPUs (AMD EPYC).", "anneals by molecular dynamics, and relaxations with a learned potential, and not DFT (71 atoms): 131 s on one shared H100.", "relaxations with a learned potential, and not DFT, 2 runs (71 to 76 atoms): 1 to 3 s each on one shared H100.", "rev-vdW-DF2 relaxation of a slab in our DFT code, 9 runs (71 to 76 atoms): 65 to 305 s each on 16 vCPUs (AMD EPYC, Intel Xeon).", "rev-vdW-DF2 single point on a slab in our DFT code, with a search for lower electronic states, 3 runs (71 to 76 atoms): 17 to 282 s each on 16 vCPUs (AMD EPYC).", "a search for a fragment's poses with the learned potential PET-MAD (69 atoms): 149 s on 16 vCPUs (AMD EPYC).", "a search for a fragment's poses among spectators with the learned potential PET-MAD (76 atoms): 180 s on 16 vCPUs (AMD EPYC).", "r²SCAN+rVV10 single point on a slab in our DFT code, with a search for lower electronic states, 2 runs (71 to 76 atoms): 113 to 132 s each on 16 vCPUs (AMD EPYC).", "optB88-vdW single point on a slab in our DFT code, with a search for lower electronic states, 2 runs (71 to 76 atoms): 39 to 156 s each on 16 vCPUs (AMD EPYC, Intel Xeon).", "RPBE single point on a slab in our DFT code, with a search for lower electronic states, 2 runs (71 to 76 atoms): 28 to 49 s each on 16 vCPUs (AMD EPYC, Intel Xeon).", "rev-vdW-DF2 force constants of an adsorbate by finite differences in our DFT code (76 atoms): 373 s on 16 vCPUs (AMD EPYC)."]}